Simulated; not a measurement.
{"series": "Exchange of hydroxide, oxide or water for Cl⁻, and a proton, to give Ge(IV) with 1 × chloride, at a net charge of q", "what_changes": "the net charge q, by protons", "about": "These values are gathered from the members' own records, and the series may have further members that aren't given here. A pair of members is compared in the methods that have both. The methods disagree on it if two put it in opposite orders, each by more than any stated margin, and it's otherwise too close to tell if one is within that margin. Signs are counted likewise. A percentage is null where the mean size is within the margin. Agreement between methods doesn't show that they're right.", "quantities": [{"quantity": "log₁₀ K of exchange, with no outer waters", "methods_and_checks": ["Single points in def2-TZVPD and SMD water, with any CCSD(T) in a local approximation (DLPNO) and near its basis limit, on B3LYP-D4's structures and vibrations of the lowest forms that a learned potential proposed, at 25 °C. Each species' form was chosen by ωB97M-V, allowing for outer waters, and so needn't be its lowest without them, or in another method. We found too few measured constants of this sort to check it. As a rough guide, this is the check of our binding constants. Against 553 binding constants that were measured, or follow from measured constants, ωB97M-V's values with no outer waters were 9.3 powers of ten off on average (185% of their mean size), with a mean error of +9.3."], "members": [{"member": "q = 0", "note": "[Ge(OH)₄] + Cl⁻ + H⁺ ⇌ [GeCl(OH)₃] + H₂O.", "ωB97M-V": 2.9, "PBE0-D3(BJ)": 6.2, "r²SCAN-D4": 4.9, "LC-ωPBE-D3(BJ)": 6.1, "CCSD(T)": 5.8}, {"member": "q = −1", "note": "[Ge(OH)₅]⁻ + Cl⁻ + H⁺ ⇌ [GeCl(OH)₄]⁻ + H₂O.", "ωB97M-V": 10.2, "PBE0-D3(BJ)": 13.7, "r²SCAN-D4": 12.0, "LC-ωPBE-D3(BJ)": 13.2, "CCSD(T)": 13.7}], "agreement": {"margin": 0.5, "all methods": {"on_each_member's_sign": {"agree": 2, "disagree": 0}, "on_each_pair's_order": {"agree": 1, "disagree": 0}}, "PBE0-D3(BJ) against ωB97M-V": {"on_each_member's_sign": {"agree": 2, "disagree": 0}, "on_each_pair's_order": {"agree": 1, "disagree": 0}, "mean_difference": 3.4, "mean_absolute_difference_as_percent_of_the_mean_size": 51.9, "mean_absolute_difference_in_changes_between_members_as_percent_of_their_mean_size": 2.7}, "r²SCAN-D4 against ωB97M-V": {"on_each_member's_sign": {"agree": 2, "disagree": 0}, "on_each_pair's_order": {"agree": 1, "disagree": 0}, "mean_difference": 1.9, "mean_absolute_difference_as_percent_of_the_mean_size": 29.0, "mean_absolute_difference_in_changes_between_members_as_percent_of_their_mean_size": 2.7}, "LC-ωPBE-D3(BJ) against ωB97M-V": {"on_each_member's_sign": {"agree": 2, "disagree": 0}, "on_each_pair's_order": {"agree": 1, "disagree": 0}, "mean_difference": 3.1, "mean_absolute_difference_as_percent_of_the_mean_size": 47.3, "mean_absolute_difference_in_changes_between_members_as_percent_of_their_mean_size": 2.7}, "CCSD(T) against ωB97M-V": {"on_each_member's_sign": {"agree": 2, "disagree": 0}, "on_each_pair's_order": {"agree": 1, "disagree": 0}, "mean_difference": 3.2, "mean_absolute_difference_as_percent_of_the_mean_size": 48.9, "mean_absolute_difference_in_changes_between_members_as_percent_of_their_mean_size": 8.2}}}, {"quantity": "the product's shortest bond from the centre to that ligand, in Å", "methods_and_checks": ["B3LYP-D4 in C-PCM water, with no outer waters. Each species' form was chosen by ωB97M-V, allowing for outer waters, and so needn't be its lowest without them, or in another method."], "members": [{"member": "q = 0", "note": "In [GeCl(OH)₃].", "B3LYP-D4": 2.153}, {"member": "q = −1", "note": "In [GeCl(OH)₄]⁻.", "B3LYP-D4": 2.622}]}]}